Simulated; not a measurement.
{"formula": "Ba3SrTi4O12", "space_group": "I4mm", "property": "barrier to an ion's migration", "of": {"ion": "Ba", "charge": 2, "mechanism": "vacancy", "path": "the easiest"}, "method": {"name": "r²SCAN in a supercell, on paths from nudged elastic bands in the learned potential PET-MAD", "program": "The DFT code, with UPET 0.3.1 and ASE 3.30 for the paths", "known_error": "For doubly charged ions in crystals without moments we have compared only four barriers with measurements, which plain r²SCAN missed by 0.1 to 0.3 eV, three of them too low; the highest of those barriers is about 2.7 eV."}, "notes": ["The barrier is the least energy, above the lowest form of one isolated vacancy, at which the hops that were found join into an endless path. The energy to make the vacancy, its binding to other defects, and zero-point motion are left out.", "The supercell has 80 atoms and repeats every 11.2 Å, with the crystal's lattice held. The vacancy is made by removing Ba²⁺, against a uniform background charge, so no polaron goes with it.", "The potential's own values and the size corrections come from structures that the learned potential PET-MAD relaxed and DFT didn't. The potential was trained on r²SCAN, and has no notion of charge.", "Each energy has its own size correction, for the strain between the defect and its periodic copies, which the potential finds in a cell of 320 atoms. By a sum over point charges, the charge's interaction with its copies makes the barrier too high by about 0.8 eV divided by the static permittivity, which wasn't calculated.", "An element's sites are numbered in the order in which the structure lists them.", "Fixed settings of the search for hops, unless a run says otherwise: BFGS relaxes the defect's forms to 0.015 eV/Å or for 150 steps, whichever comes first. A band starts with 5 to 9 images between its ends, and has springs of 1 eV/Å² and the improved tangent. FIRE moves it to 0.3 eV/Å or for 25 steps, and then, with its top image climbing and looser limits for the others, to 0.04 eV/Å or for 80 steps. A band that passes a resting place is split there. A top image that hasn't settled is then moved on its own, by BFGS. A hop is given up if its ends relax to other places, if over 0.12 eV/Å is left on its top image, or if an atom jumps over 2.2 Å between images. In a larger cell BFGS relaxes each form and saddle to 0.01 eV/Å or for 110 steps, with a saddle kept from moving along its band. Any band still running 120 minutes into the search is stopped, and so is any relaxation at 180 minutes.", "Fixed settings of DFT's correction of a hop: it takes up to 10 quasi-Newton steps, which start from the potential's force constants and move no atom over 0.2 Å. They end once the next is predicted to change the energy by under 0.02 eV, or 0.06 after the last that is allowed, and that change is added. A saddle whose first forces reach 0.15 eV/Å (rms) is also tested by a step off it, if any step is left.", "The remaining notes are on the crystal's structure and ground state.", "The gap in r²SCAN is typically 20 to 30% too narrow, by our tests."], "caution": "Some of these results are doubtful; see the notes after them.", "structure": {"cell": {"a": 7.912, "c": 8.123}, "sites": [["Ba", "2a", 0, 0, 0], ["Ba", "4b", 0, 0.5, 0.0006], ["Sr", "2a", 0, 0, 0.5089], ["Ti", "8c", 0.2492, 0.2492, 0.2591], ["O", "8c", 0.2466, 0.2466, 0.4848], ["O", "8d", 0.2476, 0, 0.7399], ["O", "8d", 0.2492, 0, 0.2408]], "relaxed_in": "r²SCAN", "starting_structure": "an ordered model of a disordered alloy, made by putting other elements into a structure from the Materials Project or the Crystallography Open Database and relaxing it with the learned potential PET-OMat"}, "values": {"barrier_eV": 4.46, "path_crosses_the_crystal": "in the ab plane", "hops_calculated_in_DFT": [{"between": "Ba1 and Ba2", "length_Å": 3.96, "direction": "along a", "saddle_above_the_lowest_form_eV": 4.46}], "energy_above_the_lowest_form_eV": {"Ba1": 0.0, "Ba2": 0.03}, "neighbours_of_the_moving_ion": {"at_the_limiting_saddle": "4 O at 2.37 to 2.50 Å and 4 Ti at 2.95 to 3.14 Å", "nearest_other_atom_there": "O at 3.19 Å", "nearest_O_there_had_they_not_moved": "1.76 to 2.31 Å", "nearest_O_when_it_is_on_its_lattice_site": "12 at 2.78 to 2.91 Å"}, "size_correction_in_the_barrier_eV": -0.27, "by_the_learned_potential_alone": {"barrier_eV": 4.48, "energies_along_the_limiting_hop_without_size_correction_eV": [0.0, 0.65, 2.25, 3.97, 4.75, 3.94, 2.21, 0.69, 0.02], "limiting_hop_bows_by_Å": 0.2}}, "ground_state": {"method": "r²SCAN", "program": "dft", "energy_above_hull_meV_per_atom": 6, "magnetic_order": "none"}, "notes_on_the_results": {"notes": ["In PET-MAD the perfect supercell is slightly unstable: relaxed from small random shifts, its atoms end up to 0.07 Å from their sites, and its energy falls by 0.8 meV per atom, or 0.06 eV in all. The hops are those of the distorted supercell, with one of each kind standing for the rest.", "As the potential relaxes it, without DFT, the vacancy is lowest at Ba1. It is 0.02 eV higher at Ba2.", "On the potential's vacancy and saddle, r²SCAN found forces of 0.10 eV/Å (rms). Relaxing them in r²SCAN moved atoms by up to 0.04 Å. That took 1 step for the vacancy and 1 step for the saddle.", "No barrier is given for all three directions, since the search in the learned potential found no path in all three directions among the hops of up to 6.3 Å that it screened. It dropped 4 of those, for lying over about 5 eV halfway or for sliding to another resting place. Longer hops weren't tried.", "The potential's own barrier is rough, as any over 3 eV is, since a potential learns few cells that are so squeezed.", "In the supercell the potential has 4.75 eV for the saddle that limits its own easiest path, and on the same structures, with no atom moved, a second potential, PET-OMat, has 4.72 eV.", "The search follows a limited number of forms and hops, and can miss a lower path. Of 5 candidate hops, 1 was followed to a saddle."]}, "run_times": {"this_property": ["The learned potential PET-MAD, relaxations and nudged elastic bands for a vacancy's hops (79 atoms, at least 1 path, minima and saddles relaxed again with 319 atoms): 4.2 min on 16 vCPUs (AMD EPYC).", "The learned potential PET-MAD, finite-difference Hessian to precondition DFT's steps, 3 runs (79 atoms): 75 s to 2.4 min each on 4 vCPUs, summing to 4.9 min.", "r²SCAN single point, 6 runs (79 atoms, 1 k-point, charged cell): 18 to 26 s each on 4 vCPUs (AMD EPYC), summing to 2.2 min.", "Together these used 96 vCPU-minutes."]}}